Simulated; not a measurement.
{"stack_from_the_bottom_up": "Ir(001) | about 15 O atoms per nm² | Ir(001)", "subject": "The electrical resistance and the adhesion of a join that holds foreign atoms, such as an etch, a precursor or the air leaves, as at the floor of a via in a chip's wiring.", "series": ["Conductors on both sides of about 15 O atoms per nm² (what changes is the conductor)", "O between two crystals of Ir(001) (what changes is its amount)"], "method": {"structure": "Plane-wave PAW r²SCAN in our DFT code, at 0 K, with a smooth cutoff centred on 570 eV and no spin–orbit coupling. The slab has 88 atoms and 59 Å², with vacuum beyond it and a dipole correction. Its crystals share one plane lattice, at which each bulk was relaxed along the normal. Each lead's outer planes keep that bulk's spacing, and the upper ones move as one block. The rest was relaxed with 16 k-points in the plane and 0.2 eV of Gaussian smearing, without spin.", "search": "The learned potentials PET-MAD-XS and PET-MAD proposed forms, in 2,295 relaxations and short anneals. Those varied each crystal's translation and twin, the foreign atoms' places, and the number of each lead's atoms at its face (by whole formula units), which come from or go to its bulk. The first, independent searches ended 0.15, 0.20, 0.20 and 0.24 J/m² over PET-MAD's lowest, and others went on from their forms, so a lower one may well exist. r²SCAN relaxed 13 forms, and the lowest that kept both leads' crystals whole is given. The faces, their orientation and the repeat were chosen, and the foreign atoms were kept at the join and from forming a gas's molecules, so their loss wasn't tried.", "resistance": "Landauer transmission at zero bias between two semi-infinite perfect crystals, from plane-wave PAW DFT in our DFT code, in r²SCAN, PBEsol, LAK (the meta-GGA of Lebeda, Aschebrock and Kümmel) and PBEsol+SOC (with spin–orbit coupling), all on one structure. The junction's potential comes from a slab of 184 atoms, with about 15 Å or more of each crystal, k-points that span 38 Å or more, a Gaussian smearing of 0.1 eV and no search for lower electronic states. Each crystal's potential comes from a bulk run of its own. The plane waves fade out smoothly around 570 eV in r²SCAN, 510 eV in PBEsol, 570 eV in LAK and 510 eV in PBEsol+SOC. The conductance per area, G, is averaged over the electrons' energies at 300 K, with the atoms at rest, and is summed over 74 inequivalent k-points in r²SCAN, on a fixed mesh of 12×12. With G₁ and G₂ the perfect crystals' ballistic conductances, the specific resistance is 1/G − (1/G₁ + 1/G₂)/2, a formula that takes the arriving electrons' directions to be randomised. 1 fΩ m² is 10⁻¹⁵ Ω m².", "adhesion": "The work of separation is the least that was found for a cut at the join, with the foreign atoms free to take any place on either face, so a fast crack may need more. The leads' atoms only relax after each such move, though that can rebuild a face. None comes from or goes to the bulk on parting, so the faces keep any vacancies of the join. The potentials relaxed 1,062 partings, and r²SCAN their best 6. Those came from two independent searches, whose works differed by 0.01 J/m² (0.9%). They tried other places for the foreign atoms only in cuts that ran among them or within about a plane of the nearest, though then from any depth, and only relaxed the other cuts. Each half keeps the stack's plane lattice, and was shaken and relaxed by r²SCAN, with no other search for reconstructions. The energies are single points with 30 k-points and 0.15 eV of smearing, extrapolated to none, each with a search for lower electronic states, which tries other magnetic orders in r²SCAN only. PBEsol and RPBE use r²SCAN's structures, scaled evenly to their own mean volume of the two leads."}, "checks_and_errors": {"resistance": "This method missed its lab check. On sharp joins of 27 pairs of elemental metals, the main method differed from the resistances measured in cold, mostly sputtered multilayers by a factor of 1.8 on average, with 16 too high, and several off by over threefold. A magnet counted by a quarter of the sum of its two spins' resistances. Without the 4 pairs that mix most in those samples the mean factor was 1.6. Where two pairs' measurements differ by over 75%, it ordered them rightly 83% of the time. Through a layer of h-BN it was many orders of magnitude under the one measurement, whose transferred sheet may not have been in clean contact. We found no usable measurement for a conducting liner, a residue or a compound's join. As a second code, SIESTA with TBtrans repeated 88 of our smaller junctions in PBEsol, on the same structures and by the same formula. Of those, 53 had a liner or residue, and 81 were drawn at random. It gave no result on 2 more. It hadn't finished 2 more. Our DFT code's whole resistance differed from SIESTA's by a median 1.9%, and by at most 17%.", "adhesion": "Works of adhesion missed our lab check, on 12 similar pairs, nearly all with Cu. Clean cells at 0 K differed from the measurements, most of which were made hot, by 99% of their size on average (10 too high).", "our_tests_of_these_stacks": "In 12 stacks, longer leads with refined k-points moved the resistance by under 4%, but by 9% through graphene. In eight, denser k-points moved the work by under 1%. The structure is far less sure. Nearly tied forms have differed twofold in resistance. In ten such joins a repeat of 1.6 to 2 times the area, with nearly the same amount, changed the resistance by a median 11% and by up to 33%. It changed the work by a median 11% and by up to 43%, except that the weakest join's doubled. Those changes include any misses of the searches. In 12 drawn at random, a search of twice the effort from another seed ended over 0.01 J/m² lower twice and higher twice, by up to 0.09 J/m² (about 4% of a typical work). ", "limits": "A join with foreign atoms is in the lowest form that was found with the conductors' faces free to rearrange, and not as a process would leave it. Leads of one conductor are aligned or twinned, so their clean join has no ordinary grain boundary and little or no resistance, whereas two conductors' has its own. The repeat is too small for wide islands. Semilocal functionals can make an oxide or a halide conduct too well."}, "layers_in_r²SCAN": {"lower Ir": {"crystal": "fcc", "surface_cells": 8, "principal_strains_in_the_plane_percent": [0.0, 0.0], "strain_along_the_normal_percent": 0.0}, "O": {"atoms": {"O": 9}, "atoms_per_nm2": 15.2, "range_of_their_heights_A": 1.98}, "upper Ir": {"crystal": "fcc", "surface_cells": 8, "principal_strains_in_the_plane_percent": [0.0, 0.0], "strain_along_the_normal_percent": 0.0, "least_angle_between_its_closest_rows_and_those_of_the_crystal_below_deg": 0}, "the_conductor's_atoms_at_the_join_beyond_two_perfect_faces": -1}, "resistance": {"by_method": {"r²SCAN": {"specific_resistance_fOhm_m2": 0.953, "conductance_per_fOhm_m2": 0.6902, "perfect_crystal's_ballistic_conductance_per_fOhm_m2": 2.02, "percent_of_channels_reflected": 65.8, "change_in_the_resistance_on_every_other_k_point_percent": -2.4}, "PBEsol": {"specific_resistance_fOhm_m2": 0.861, "conductance_per_fOhm_m2": 0.7401, "perfect_crystal's_ballistic_conductance_per_fOhm_m2": 2.04, "percent_of_channels_reflected": 63.7, "change_in_the_resistance_on_every_other_k_point_percent": -2.0}, "LAK": {"specific_resistance_fOhm_m2": 1.07, "conductance_per_fOhm_m2": 0.6366, "perfect_crystal's_ballistic_conductance_per_fOhm_m2": 1.98, "percent_of_channels_reflected": 67.9, "change_in_the_resistance_on_every_other_k_point_percent": -2.3}, "PBEsol+SOC": {"specific_resistance_fOhm_m2": 0.938, "conductance_per_fOhm_m2": 0.6879, "perfect_crystal's_ballistic_conductance_per_fOhm_m2": 1.94, "percent_of_channels_reflected": 64.5, "change_in_the_resistance_on_every_other_k_point_percent": -0.8}}, "range_across_methods_as_percent_of_their_mean": 21.5, "what_it_adds_to_a_via_of_10_by_10_nm_in_r²SCAN_ohm": 9.53}, "adhesion": {"the weakest cut": {"work_of_separation_J_m2": {"r²SCAN": 1.72, "PBEsol": 1.61, "RPBE": 0.72}, "O_atoms_on_each_half": {"lower": 4, "upper": 5}, "outer_layers_of_each_relaxed_half_ending_at_its_face": {"lower": "8 Ir / 8 Ir / 4 O", "upper": "8 Ir / 7 Ir / 5 O"}, "work_functions_of_the_parted_faces_in_r²SCAN_eV": {"lower half": 6.43, "upper half": 6.37}}}, "other_low_forms": [{"r²SCAN_energy_over_the_given_form_J_m2": 0.02, "the_conductor's_atoms_at_the_join_beyond_two_perfect_faces": -2, "r²SCAN_specific_resistance_fOhm_m2": 0.996}, {"r²SCAN_energy_over_the_given_form_J_m2": 0.135, "the_conductor's_atoms_at_the_join_beyond_two_perfect_faces": -2, "r²SCAN_specific_resistance_fOhm_m2": 1.51}], "with_copper_for_comparison": {"Cu(111) | about 15 O atoms per nm² | Cu(111)": {"specific_resistance_fOhm_m2": {"r²SCAN": 2.24, "PBEsol": 2.09, "LAK": 2.35}, "work_of_separation_J_m2": {"r²SCAN": 0.81, "PBEsol": 0.86}, "notes": ["On parting, 12 Cu of the leads moved by over 1 Å (up to 3.9), and the work includes whatever that rebuilding gains."]}}, "bonds_and_charges_in_r²SCAN": {"O": {"its_atoms": {"O": {"atoms": 9, "mean_bader_charge_e": -0.89}}, "their_neighbours": {"O-O": {"shortest_A": 2.66}, "O-Ir": {"shortest_A": 1.94, "within_2.48_A": {"for_each_atom": 3.0, "mean_A": 1.99}}}, "the_leads'_atoms_within_its_range_of_heights": {"Ir": {"atoms": 7, "mean_bader_charge_e": 0.69}}, "the_leads'_atoms_that_it_touches_beyond_that_range": {"Ir": {"atoms": 10, "mean_bader_charge_e": 0.29}}}, "the leads' deeper relaxed planes": {"lower Ir": {"Ir": {"atoms": 16, "mean_bader_charge_e": 0.01}}, "upper Ir": {"Ir": {"atoms": 14, "mean_bader_charge_e": 0.0}}}, "net_bader_charge_e_per_nm2": {"O": -13.5}}, "notes": ["From the bottom up, the repeat's layers of atoms around the O are 8 Ir / 8 Ir / 8 O + 1 Ir / 6 Ir + 1 O / 8 Ir / 8 Ir, with 1.9, 2.0, 1.6, 1.8 and 1.9 Å between their mean heights. One plane there is crossed by no bond of under 3.13 Å between the leads' atoms.", "On parting, 2 Ir of the leads moved by over 1 Å (up to 2.7), and the work includes whatever that rebuilding gains."], "structure": {"about": "The relaxed slab. Its first 16 atoms and its next 16 are perfect crystal, which the lower and the upper lead continue.", "cell_A": [[7.69, 0.0, 0.0], [0.0, 7.69, 0.0], [0.0, 0.0, 32.0]], "atoms_A": [["Ir", 0.0, 0.0, 8.422], ["Ir", 1.922, 1.922, 8.422], ["Ir", 3.845, 3.845, 8.422], ["Ir", 5.767, 5.767, 8.422], ["Ir", 1.922, 5.767, 8.422], ["Ir", 3.845, 0.0, 8.422], ["Ir", 5.767, 1.922, 8.422], ["Ir", 0.0, 3.845, 8.422], ["Ir", 5.767, 0.0, 6.5], ["Ir", 0.0, 1.922, 6.5], ["Ir", 1.922, 3.845, 6.5], ["Ir", 3.845, 5.767, 6.5], ["Ir", 0.0, 5.767, 6.5], ["Ir", 1.922, 0.0, 6.5], ["Ir", 3.845, 1.922, 6.5], ["Ir", 5.767, 3.845, 6.5], ["Ir", 6.729, 2.884, 23.311], ["Ir", 4.806, 0.962, 23.311], ["Ir", 2.884, 6.729, 23.311], ["Ir", 0.961, 4.807, 23.311], ["Ir", 4.806, 4.807, 23.311], ["Ir", 2.884, 2.884, 23.311], ["Ir", 0.961, 0.962, 23.311], ["Ir", 6.729, 6.729, 23.311], ["Ir", 4.806, 2.884, 25.234], ["Ir", 2.884, 0.962, 25.234], ["Ir", 0.961, 6.729, 25.234], ["Ir", 6.729, 4.807, 25.234], ["Ir", 2.884, 4.807, 25.234], ["Ir", 0.961, 2.884, 25.234], ["Ir", 6.729, 0.962, 25.234], ["Ir", 4.806, 6.729, 25.234], ["Ir", 5.772, 0.005, 14.154], ["Ir", -0.005, 1.918, 14.155], ["Ir", 1.896, 3.845, 14.155], ["Ir", 3.845, 5.795, 14.155], ["Ir", 0.005, 5.773, 14.155], ["Ir", 1.918, -0.004, 14.154], ["Ir", 3.844, 1.896, 14.155], ["Ir", 5.794, 3.846, 14.155], ["Ir", 3.845, 0.0, 12.305], ["Ir", 5.766, 1.924, 12.286], ["Ir", 0.0, 3.845, 12.305], ["Ir", 1.923, 5.767, 12.286], ["Ir", 5.77, 5.77, 12.281], ["Ir", 0.0, 0.0, 12.288], ["Ir", 1.92, 1.921, 12.281], ["Ir", 3.845, 3.845, 12.272], ["Ir", 1.924, 0.004, 10.342], ["Ir", 3.848, 1.926, 10.34], ["Ir", 5.764, 3.842, 10.34], ["Ir", -0.004, 5.766, 10.342], ["Ir", 3.842, 5.764, 10.34], ["Ir", 5.766, -0.003, 10.342], ["Ir", 0.003, 1.924, 10.342], ["Ir", 1.926, 3.848, 10.34], ["Ir", 3.845, 3.846, 16.096], ["Ir", 2.865, 0.919, 17.616], ["Ir", 0.986, 6.704, 17.6], ["Ir", 6.771, 4.826, 17.616], ["Ir", 0.918, 2.866, 17.616], ["Ir", 6.704, 0.987, 17.6], ["Ir", 2.814, 2.816, 19.44], ["Ir", 0.933, 0.932, 19.478], ["Ir", 6.757, 6.759, 19.478], ["Ir", 4.876, 4.876, 19.44], ["Ir", 0.975, 4.797, 19.456], ["Ir", 6.715, 2.894, 19.456], ["Ir", 4.795, 0.976, 19.455], ["Ir", 2.894, 6.715, 19.455], ["Ir", 0.971, 2.891, 21.395], ["Ir", 6.725, 0.966, 21.402], ["Ir", 4.799, 6.72, 21.396], ["Ir", 2.883, 4.808, 21.387], ["Ir", 6.719, 4.801, 21.395], ["Ir", 4.807, 2.884, 21.387], ["Ir", 2.891, 0.972, 21.396], ["Ir", 0.965, 6.725, 21.402], ["O", 5.821, 3.873, 16.155], ["O", 3.872, 5.822, 16.155], ["O", 1.869, 3.818, 16.155], ["O", 0.037, 5.772, 16.094], ["O", 7.652, 1.919, 16.094], ["O", 1.919, 7.652, 16.095], ["O", 5.771, 0.039, 16.095], ["O", 3.845, 3.845, 18.074], ["O", 3.817, 1.87, 16.155], ["Ir", 4.825, 6.772, 17.616]]}, "run_times": ["r²SCAN relaxation of a bulk crystal, in our DFT code (1 atoms): 8 s on 8 vCPUs (AMD EPYC).", "r²SCAN relaxation of the bulk crystals on their common plane lattice, in our DFT code (1 atoms): 7 s on 16 vCPUs (AMD EPYC).", "search for the stack's forms with the learned potentials PET-MAD-XS and PET-MAD, 10 runs (86 to 88 atoms): 715 to 2,135 s each on 16 vCPUs (AMD EPYC, Intel Xeon).", "r²SCAN relaxation of the stack, in our DFT code, 13 runs (85 to 89 atoms): 400 to 1,582 s each on 16 vCPUs (Intel Xeon).", "r²SCAN single point of a strained bulk crystal, in our DFT code (1 atoms): 21 s on 16 vCPUs (Intel Xeon).", "r²SCAN single point, in our DFT code, 5 runs (44 to 88 atoms): 907 to 5,837 s each on 16 vCPUs (AMD EPYC, Intel Xeon).", "search for the weakest cut with the learned potentials PET-MAD-XS and PET-MAD, 2 runs (88 atoms): 310 to 472 s each on 16 vCPUs (AMD EPYC).", "r²SCAN relaxation of one of the parted halves, in our DFT code, 12 runs (42 to 46 atoms): 105 to 1,022 s each on 16 vCPUs (AMD EPYC, Intel Xeon).", "PBEsol relaxation of a bulk crystal, in our DFT code (1 atoms): 5 s on 16 vCPUs (AMD EPYC).", "PBEsol single point, in our DFT code, 3 runs (44 to 88 atoms): 281 to 2,601 s each on 16 vCPUs (AMD EPYC, Intel Xeon).", "RPBE relaxation of a bulk crystal, in our DFT code (1 atoms): 8 s on 16 vCPUs (AMD EPYC).", "RPBE single point, in our DFT code, 3 runs (44 to 88 atoms): 246 to 1,060 s each on 16 vCPUs (AMD EPYC, Intel Xeon).", "r²SCAN transmission in our DFT code, 3 runs (183 to 184 atoms): 92 to 109 s each on one H100.", "PBEsol transmission in our DFT code (184 atoms): 76 s on one H100.", "LAK transmission in our DFT code (184 atoms): 100 s on one H100.", "PBEsol+SOC transmission in our DFT code (184 atoms): 427 s on one H100."]}